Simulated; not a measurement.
{"formula": "CaCo2B2", "space_group": "Fddd", "property": "Bader charges", "method": {"name": "r²SCAN, with Bader's analysis of the density", "program": "our DFT code", "known_error": "In our tests on over 100 crystals, our DFT code's and VASP's mean charges of an element differed by 0.01 e in the median, and by about 0.3 e at most, in perchlorates, where our DFT code's match a calculation with all the electrons."}, "notes": ["A Bader charge is not an oxidation state: in a salt it's usually smaller, and in an alloy it also counts how the atoms share the space.", "Our own script averages the atoms' charges, and gives any maximum of the density on a bond between two like atoms of a non-metal or metalloid to those atoms.", "Electrons between the atoms, as in an electride, count as an atom's unless the density has a maximum there.", "The remaining notes are on the crystal's structure and ground state.", "r²SCAN puts the magnetic metals Cr, Fe and Co too low in energy beside many of their compounds, so one that has been made can seem unstable, most of all where that element is among its competing phases."], "caution": "The crystal's structure or ground state is in some doubt; see the notes after the results.", "structure": {"origin_choice": 2, "cell": {"a": 5.57, "b": 8.647, "c": 9.905}, "sites": [["Ca", "8a", 0.125, 0.125, 0.125], ["Co", "16g", 0.125, 0.125, 0.4978], ["B", "16f", 0.125, 0.4495, 0.125]], "relaxed_in": "r²SCAN", "starting_structure": "a calculated one from the Alexandria database"}, "values": {"mean_charges_e": {"Ca": 1.41, "Co": -0.24, "B": -0.46}, "mean_basin_volumes_Å3": {"Ca": 12.1, "Co": 12.8, "B": 11.0}}, "ground_state": {"method": "r²SCAN", "program": "our DFT code", "energy_above_hull_meV_per_atom": 33, "magnetic_order": "none"}, "notes_on_the_results": {"notes": ["The remaining notes are on the crystal's structure and ground state.", "The crystal lies 33 meV per atom above another structure of this formula, one from OQMD in space group I4/mmm."]}, "run_times": {"this_property": ["Our DFT code, r²SCAN single point with Bader charges (10 atoms, 720 k-points): 61 s on 4 vCPUs (Intel Xeon)."]}}